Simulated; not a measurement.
{"formula": "LiLuCu2F8", "space_group": "I422", "property": "magnetic ground state among collinear orders", "method": {"name": "r²SCAN+U (U = 3 eV on Cu)", "program": "dft", "known_error": "It can choose the wrong order, or give one to a crystal that really has none, and on three antiferromagnets of divalent Cu in our tests, r²SCAN with a U made the strongest coupling 1.3 to 1.9 times the measured one. Its competing phases and elements may have used any of our builds. Put on one zero, their energies agreed within 0.13 meV per atom in nine of ten, but about one magnetic run in fifty ended in another state."}, "notes": ["The moments are spins alone, and a site's is that within a sphere whose radius is about 0.4 of its atom's shortest bond.", "In our tests on five chlorides and bromides, the gap in r²SCAN with a U was up to 1.5 eV too narrow. We have tested no fluoride, whose gap may be several eV too narrow."], "caution": "Some of these results are doubtful; see the notes after them.", "values": {"magnetic_order": "antiferromagnetic", "kind_of_order_is_decided_in_this_method": true, "net_moment_μB_per_formula_unit": 0.0, "site_moments_μB": {"Cu": [0.8, -0.8], "F": [0.05, -0.05]}, "list_of_orders": [{"order": "the ground state's order (spins opposed in none of the Cu–Cu pairs at 3.67 Å and all at 5.07 Å)", "energy_meV_per_magnetic_atom": -1.2}, {"order": "spins opposed in all of the Cu–Cu pairs at 3.67 Å and none at 5.07 Å", "energy_meV_per_magnetic_atom": -1.0}, {"order": "spins opposed in half of the Cu–Cu pairs at 3.67 Å and all at 5.07 Å", "energy_meV_per_magnetic_atom": -0.5}, {"order": "spins opposed in half of the Cu–Cu pairs at 3.67 Å and half at 5.07 Å", "energy_meV_per_magnetic_atom": -0.5}, {"order": "parallel spins", "energy_meV_per_magnetic_atom": 0}]}, "structure": {"cell": {"a": 5.194, "c": 10.136}, "sites": [["Li", "2a", 0, 0, 0], ["Lu", "2b", 0, 0, 0.5], ["Cu", "4d", 0, 0.5, 0.25], ["F", "16k", 0.1819, 0.3099, 0.6197]], "relaxed_in": "r²SCAN+U (U = 3 eV on Cu)", "starting_structure": "a calculated one, made by putting other elements into a structure from the Materials Project or the Crystallography Open Database and relaxing it with the learned potential PET-OMat"}, "ground_state": {"method": "r²SCAN+U", "program": "dft", "energy_above_hull_meV_per_atom": 31}, "notes_on_the_results": {"notes": ["By their coarse meshes of k-points, the list's energies can be several meV off.", "Spins are parallel out to 3.67 Å, and opposed in all of the Cu–Cu pairs at 5.07 Å and in none at 5.19 Å. The spins form alternating (001) layers, 5.1 Å apart.", "This is the lowest state found from nine collinear starts. The list's distances and energies, per Cu, are from rougher runs with fewer k-points, on the structure relaxed from parallel spins. With the full k-points, and relaxed only where that promised a gain, this state lies 1.2 meV per Cu below parallel spins. Relaxing this order promised next to no gain, so its structure is the one to which the parallel start relaxed. The list leaves out further states, from −0.5 up.", "The electrons with a U may settle in several states, and this is the lowest that a search found in this cell."]}}